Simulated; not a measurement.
{"film": "amorphous In–Ga–Zn oxide (In:Ga:Zn = 3:1:1)", "defect": "one H in an oxygen vacancy", "method": "Plane-wave PAW DFT in VASP 6.6.1, with the potentials In_d, Ga_d_GW, Zn, O and H, at 450 eV, in a periodic amorphous cell of about 72 metal atoms, made self-consistent at the one k-point (¼, ¼, ¼). Each run begins with a rough one in PBEsol, which in a charged cell gives a BRMIX warning, as it starts from neutral atoms. Every run is a single point at a structure that r²SCAN relaxed in our DFT code, in a cell that a learned potential had quenched. A defect's structure is a minimum from a search about one site. It needn't be the lowest there, nor its charge the stable one. The cell has one defect for about 100 O, and a uniform background cancels any charge. Its O are matched to the perfect film's by the least movement, which also names any vacant site, and a distance from the defect is from the nearest of that site and its H. r²SCAN and LAK are meta-GGAs, and HSE06 is a screened hybrid. A quadrupole coupling, as NMR sees it, is C_Q = eQV_zz/h, where V_zz is the largest principal value in size of the electric field gradient at the nucleus, with the atoms at rest and no spin. η is that tensor's asymmetry, from 0 to 1, and near 1 the sign of C_Q means little. Q is 2.85783 for ²H, −25.58 for ¹⁷O, 772 for ¹¹⁵In, 107 for ⁷¹Ga and 122 for ⁶⁷Zn, in mb (Pyykkö, Mol. Phys. 116, 1328, 2018), the last good to 8%. The cores are frozen, so their polarisation is left out. The atoms described are any H, any hydroxyl's O, the nearest metal to any H on metal and, where electrons are trapped, the nearby metal or pair of metals whose spheres gain most s electrons in r²SCAN. Beside an H, those must also match the metals that hold the electrons in our DFT code. If that leaves no O or no metal, the most changed one is added, which is that within 4 Å whose 1s level the defect moves most, up or down. In, Ga and Zn count as bonded to O within 2.65, 2.35 and 2.5 Å, and to H within 2.45, 2.2 and 2.25, and H to O within 1.3.", "film's_making": "The film is modelled by 8 cubic, periodic and stoichiometric cells of 168 atoms, with no surface and no hydrogen of their own. A learned potential cooled each from a melt, at 10 K/ps from 1,900 to 700 K, at no pressure. r²SCAN relaxed the cells to zero pressure, though a cube keeps a shear stress of about 1 GPa, and aged them: it put a vacancy (neutral, and +2) or a proton at each O, or a hydride beside each metal atom, relaxed, undid that and relaxed again, and kept any form that was over 0.04 eV lower with no O–O or metal–metal bond. A wider search can still find lower ones. A sputtered or ALD film isn't made so, and its structure may differ.", "known_errors": "Against PySCF's r²SCAN with all electrons in 11 small molecules, the gradients at In, Ga and Zn were on average 10 to 12% too small with the usual potentials, and 2 to 4% with semicore ones, which free the next s and p shells. With either they were about 4% too small at O, and 3% too large at H. In four cells of amorphous InGaZnO₄, semicore potentials raised In's by 10%, Ga's by 9% and Zn's by 4%. No value here is corrected for that. In five defects' cells with the usual potentials, a cutoff of 600 eV or four k-points moved an element's in r²SCAN by under 1% on average. No larger cell was tried, and no second code has repeated a film.", "lab_check": "Against seven measured couplings of Zn, Ga and O in crystalline oxides and hydroxides, r²SCAN's median miss was 20%, which misses our bar of 15%, LAK's 20% and HSE06's 18%. r²SCAN's were 20 to 26% too small at three Ga, 43% at the one Zn, and up to 17% too large at three O. With semicore potentials, which we tried afterwards, its median miss was 18%. We found none at In or H, or in a film.", "series": "Quadrupole couplings: single H atoms in oxygen vacancies in amorphous In–Ga–Zn oxide (In:Ga:Zn = 3:1:1)", "cell": {"name": "cell 4, site 114", "atoms_with_no_defect": "In42 Ga14 Zn14 O98", "side_Å": 13.01, "film's_density_g/cm³": 6.27}, "charge": "−1", "hydrogen_is": "H on metal", "metals_about_the_vacant_site_in_the_perfect_film": "In2Zn", "atoms_within_4_Å_of_the_defect_or_described_below,_by_their_numbers_in_this_cell,_xyz_in_Å": "the vacant site: -2.72 -2.43 -1.41; H 167: 0.00 0.00 0.00; Ga 46: -2.15 -2.97 -0.66; Zn 66: -1.02 -0.73 1.03; O 129: -1.99 -0.97 -1.28; Zn 67: -4.09 -3.46 -1.84; Zn 58: -2.58 -1.45 -3.14; In 5: 0.16 -0.86 -1.80; O 120: 1.77 1.00 1.48; O 126: 2.23 -0.36 -1.14; O 153: -1.15 -4.60 -1.01; O 72: -1.55 -2.65 1.09; O 71: -0.11 -0.96 2.80; O 81: -2.66 0.21 1.35; O 117: -0.72 -1.73 -3.57; O 85: -3.72 -3.64 -4.07; In 25: -3.00 0.98 -0.67; O 78: -5.82 -2.82 -2.30; O 130: 0.29 0.79 -3.14; O 88: 0.84 -2.90 -1.24; Ga 43: 1.59 -0.21 2.84; In 10: 3.02 1.49 -0.11; O 138: -4.81 -2.70 1.23; O 108: -4.14 -0.74 -3.98; O 121: 1.97 -2.20 1.75; O 161: -4.37 -5.41 -1.88; In 38: 2.62 -2.29 -0.25; Zn 68: -4.96 -0.90 0.79; O 109: -4.93 0.22 -0.71; In 39: -2.50 -6.11 -1.14; In 28: -2.09 1.85 2.44; Zn 64: -3.21 -3.13 2.22; In 18: 0.55 2.76 -2.47; O 75: -3.60 -5.54 0.60; O 141: -0.91 -4.45 -4.24; O 83: 0.01 3.84 -0.81; In 13: 0.09 -3.16 2.41", "about_this_form": ["A wider search in r²SCAN has since found a lower form at this site and charge.", "In r²SCAN this form's highest filled level lies over the conduction edge or within 0.3 eV of it, so in a larger cell the band may take its electrons.", "Its H is bonded as at charge +1, and metals nearby trap the two further electrons. Except in Ga-rich films with no In, such forms nearly always lie over their site's form at +1 in HSE06, even with the Fermi level at the conduction edge."], "nuclei": [{"nucleus": "²H of atom 167", "is": "an H on metal", "neighbours_(and_how_many_O_each_metal_has)": "Zn at 1.62 Å (3 O), In at 2.00 Å (5 O); nearest O at 2.52 and 2.53 Å", "C_Q_MHz": {"r²SCAN": 0.055, "LAK": 0.057, "HSE06": 0.057}, "η": {"r²SCAN": 0.4, "LAK": 0.4, "HSE06": 0.4}}, {"nucleus": "¹⁷O of atom 138", "is": "the most changed O within 4 Å", "neighbours_(and_how_many_O_each_metal_has)": "Zn at 1.86 Å (3 O), Zn at 1.93 Å (4 O), Zn at 1.94 Å (4 O)", "from_the_defect_Å": 3.38, "in_the_perfect_film": "Zn at 1.96 Å (4 O), Zn at 2.01 Å (4 O), Zn at 2.03 Å (4 O), Zn at 2.05 Å (4 O)", "moved_from_there_Å": 0.27, "in_the_perfect_film_in_r²SCAN": {"C_Q_MHz": -0.81, "η": 0.46}, "C_Q_MHz": {"r²SCAN": 3.75, "LAK": 3.67, "HSE06": 3.9}, "η": {"r²SCAN": 0.32, "LAK": 0.34, "HSE06": 0.31}}, {"nucleus": "⁶⁷Zn of atom 66", "is": "the nearest metal to an H on metal", "neighbours": "O at 1.91, 1.99 and 2.00 Å; H at 1.62 Å; nearest metal In at 3.01 Å", "from_the_defect_Å": 1.62, "in_the_perfect_film": "O at 1.92, 1.94, 1.95 and 2.01 Å; nearest metal Ga at 2.99 Å", "moved_from_there_Å": 0.25, "in_the_perfect_film_in_r²SCAN": {"C_Q_MHz": -18.1, "η": 0.81}, "C_Q_MHz": {"r²SCAN": 15.6, "LAK": 15.8, "HSE06": 16.1}, "η": {"r²SCAN": 0.47, "LAK": 0.49, "HSE06": 0.5}}, {"nucleus": "⁶⁷Zn of atom 67", "is": "a metal with a share of the trapped electrons", "neighbours": "O at 1.89, 1.98 and 2.27 Å; nearest metal Ga at 2.33 Å", "from_the_defect_Å": 1.76, "in_the_perfect_film": "O at 1.91, 1.94, 2.05 and 2.11 Å; nearest metal In at 3.06 Å", "moved_from_there_Å": 0.95, "s_electrons_gained_in_r²SCAN": 0.14, "in_the_perfect_film_in_r²SCAN": {"C_Q_MHz": 17.4, "η": 0.98}, "C_Q_MHz": {"r²SCAN": 35.4, "LAK": 36.0, "HSE06": 36.7}, "η": {"r²SCAN": 0.75, "LAK": 0.77, "HSE06": 0.81}}, {"nucleus": "⁷¹Ga of atom 46", "is": "a metal with a share of the trapped electrons", "neighbours": "O at 1.87, 1.94 and 2.11 Å; nearest metal Zn at 2.33 Å", "from_the_defect_Å": 1.09, "in_the_perfect_film": "O at 1.79, 1.84, 1.86 and 1.87 Å; nearest metal Ga at 2.97 Å", "moved_from_there_Å": 0.9, "s_electrons_gained_in_r²SCAN": 0.13, "in_the_perfect_film_in_r²SCAN": {"C_Q_MHz": -17.8, "η": 0.73}, "C_Q_MHz": {"r²SCAN": 35.6, "LAK": 36.3, "HSE06": 36.6}, "η": {"r²SCAN": 0.95, "LAK": 0.99, "HSE06": 0.97}}], "other_atoms_within_4_Å": {"columns": "the atom (and its neighbours), its distance from the defect in Å, C_Q in MHz in the perfect film in r²SCAN, the same here in r²SCAN, LAK and HSE06, and η here in r²SCAN", "rows": ["O 129 (In2GaZn, was In2Zn) 1.64 4.40 -2.66 -2.63 -2.75 0.46", "Zn 58 (3 O, was 4 O) 1.99 21.0 36.2 36.7 36.8 0.77", "In 5 (5 O and 1 H, was 5 O) 2.00 132 -133 -130 -140 0.97", "O 120 (In2Ga) 2.52 4.79 5.24 4.94 5.42 0.62", "O 126 (In4) 2.53 1.98 1.98 1.86 2.02 0.54", "O 153 (InGa2) 2.70 6.07 5.94 5.53 6.12 0.31", "O 72 (InGaZn2) 2.77 -1.67 3.30 3.15 3.40 0.89", "O 71 (In2GaZn) 2.96 -3.16 -3.07 -3.01 -3.16 0.50", "O 81 (In2Zn, was In2Zn2) 2.99 -4.78 -3.70 -3.53 -3.89 0.47", "O 117 (In2Zn) 3.02 5.05 -4.74 -4.53 4.99 0.99", "O 85 (In3Zn) 3.09 3.82 3.21 3.05 3.39 0.32", "In 25 (5 O) 3.23 124 173 171 180 0.87", "O 78 (InGaZn) 3.24 5.62 4.84 4.48 5.03 0.52", "O 130 (In3Zn) 3.25 -1.30 1.18 -1.18 1.23 0.91", "O 88 (In2Ga) 3.26 3.55 -3.67 -3.49 -3.82 0.69", "Ga 43 (5 O, was 4 O) 3.27 24.4 24.7 25.1 25.5 0.09", "In 10 (5 O) 3.37 223 222 218 235 0.72", "O 108 (In2Zn2) 3.38 2.12 2.58 2.38 2.73 0.60", "O 121 (In2Ga2, was In2Ga) 3.44 3.32 2.43 2.29 2.57 0.86", "O 161 (In3Zn) 3.44 -2.96 -1.80 -1.68 -1.93 0.47", "In 38 (5 O) 3.49 193 142 141 149 0.36", "Zn 68 (3 O, was 4 O) 3.50 25.1 49.4 50.0 50.3 0.59", "O 109 (In2Zn) 3.52 4.17 4.41 4.08 4.63 0.34", "In 39 (5 O) 3.69 157 -285 -283 -303 0.53", "In 28 (5 O) 3.71 -286 -338 -335 -360 0.25", "Zn 64 (4 O) 3.73 -14.3 -17.4 -17.6 -18.2 0.42", "In 18 (5 O) 3.74 328 307 301 322 0.54", "O 75 (In2Ga) 3.80 2.47 2.92 2.73 3.11 0.60", "O 141 (In2Ga) 3.91 5.16 5.46 5.16 5.67 0.12", "O 83 (In2Zn) 3.92 4.79 4.81 4.36 5.10 0.47", "In 13 (5 O) 3.98 -200 -218 -215 -230 0.92"]}, "run_times": ["r²SCAN ground state, with core levels and field gradients, in VASP, 2 runs (168 atoms): 589 to 842 s each on 16 vCPUs (AMD EPYC, Intel Xeon).", "LAK ground state, with core levels and field gradients, in VASP (168 atoms): 732 s on 16 vCPUs (AMD EPYC).", "HSE06 ground state, with core levels and field gradients, in VASP (168 atoms): 1,661 s on 16 vCPUs (AMD EPYC)."]}